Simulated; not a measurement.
{"formula": "Rb(UO2)2(C2O4)2(OH)·2H2O", "space_group": "P2_1/m", "property": "a calculation that gave no result", "of": {"calculation": "Bader's analysis"}, "method": {"name": "Bader's analysis, for the crystal as relaxed in r²SCAN+U (U = 1 eV on uranium)", "program": "dft"}, "notes": ["The remaining notes are on the crystal's structure and ground state.", "In our tests on UO₂, CeO₂ and CeF₃, the gap in r²SCAN+U was about 1 to 3 eV too narrow (against the measured gaps in Chen and Kaltsoyannis, J. Phys. Chem. C 126, 11426, 2022; Lukens et al., Chemical Science, 2023; and Itoh et al., Journal of Luminescence, 2009).", "With spin–orbit coupling a gap in r²SCAN+U is usually too narrow, so it needn't be nearer the real one than the gap without."], "caution": "The crystal's structure or ground state is in some doubt; see the notes after the results.", "structure": {"cell": {"a": 5.619, "b": 13.567, "c": 9.714, "beta": 95.76}, "sites": [["Rb", "2e", 0.0986, 0.25, 0.0899], ["U", "4f", 0.2854, 0.5892, 0.2622], ["H", "2e", 0.1172, 0.25, 0.4663], ["H", "2e", 0.363, 0.25, 0.3981], ["H", "2e", 0.4681, 0.25, 0.6231], ["H", "4f", 0.2938, 0.6942, 0.6439], ["C", "4f", 0.0187, 0.5478, 0.5416], ["C", "4f", 0.4549, 0.0514, 0.0173], ["O", "2e", 0.2885, 0.25, 0.4839], ["O", "2e", 0.6093, 0.25, 0.6939], ["O", "2e", 0.644, 0.25, 0.3008], ["O", "4f", 0.0163, 0.6285, 0.166], ["O", "4f", 0.0653, 0.052, 0.3444], ["O", "4f", 0.1325, 0.6153, 0.4878], ["O", "4f", 0.3248, 0.0565, 0.1145], ["O", "4f", 0.4424, 0.05, 0.6468], ["O", "4f", 0.4814, 0.6217, 0.0541]], "relaxed_in": "r²SCAN+U (U = 1 eV on uranium)", "starting_structure": "a calculated one from the Materials Project"}, "ground_state": {"method": "r²SCAN+U", "program": "dft", "energy_above_hull_meV_per_atom": 67, "magnetic_order": "none"}, "notes_on_the_results": {"notes": ["The DFT code has no result, since this run didn't finish.", "The remaining notes are on the crystal's structure and ground state.", "The crystal's relaxation moved far from the starting structure.", "The ground state's band edges weren't searched for again with spin–orbit coupling, so its gap with that may be too wide."]}, "run_times": {"this_calculation": ["r²SCAN+U single point with Bader charges, stopped by an error, 3 runs (54 atoms, 60 k-points): 2.6 to 8.0 min each on 16 vCPUs (AMD EPYC), summing to 14 min."]}}